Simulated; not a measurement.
{"formula": "Sc4PtGeO", "space_group": "Cmcm", "property": "plasma frequency and Fermi velocity", "method": {"name": "r²SCAN", "program": "The DFT code and BoltzTraP2 26.3.1", "known_error": "In our tests on 28 metals, its plasma frequencies missed the measured ones by 13% in the median and were mostly too high, most of all in the magnets Fe and FeSn, at 1.7 and 2.6 times the measured."}, "notes": ["BoltzTraP2 interpolated the bands from 6960 irreducible k-points. The sums over the Fermi surface are at 300 K, without spin–orbit coupling. The plasma frequency is Drude's, unscreened. All electrons are taken to have one mean free path λ, which isn't calculated. Correlations that make electrons heavier are left out."], "values": {"plasma_frequency_eV": 1.31, "rms_fermi_velocity_1e5_m_per_s": 2.07, "resistivity_times_mean_free_path_1e-16_ohm_m2": 67.9, "lowest_plasma_frequency_eV": 0.76, "highest_plasma_frequency_eV": 1.54, "resistivity_times_mean_free_path_along_best_axis_1e-16_ohm_m2": 51.1, "resistivity_times_mean_free_path_along_worst_axis_1e-16_ohm_m2": 147}, "structure": {"cell": {"a": 6.023, "b": 13.904, "c": 5.982}, "sites": [["Sc", "4c", 0, 0.0675, 0.25], ["Sc", "4c", 0, 0.4199, 0.25], ["Sc", "8d", 0.25, 0.25, 0], ["Pt", "4c", 0, 0.8831, 0.25], ["Ge", "4c", 0, 0.6155, 0.25], ["O", "4c", 0, 0.2542, 0.25]], "relaxed_in": "r²SCAN", "starting_structure": "a calculated one from the Alexandria database"}, "ground_state": {"method": "r²SCAN", "program": "dft", "energy_above_hull_meV_per_atom": 84, "magnetic_order": "none"}, "notes_on_the_results": {"notes": ["The plasma frequency is 1.54 eV along c, 1.47 along a and 0.76 along b, with a root mean square of 1.31. On their own k-mesh, these sums have 0.27 states per eV and atom at the Fermi level.", "The resistivity times λ is 51.1 × 10⁻¹⁶ Ω m² along c, 56.1 along a and 147 along b, with a harmonic mean of 67.9."]}, "run_times": {"this_property": ["r²SCAN single point with band energies, 16 runs (14 atoms, 200 k-points): from 18 s (bands at 62 k-points) to 1.9 min (bands at 1,392 k-points) on 16 vCPUs, summing to 15 min.", "BoltzTraP2, band interpolation and Boltzmann transport, 5 runs (14 atoms, 7 bands): from 3 s (62 irreducible k-points) to 31 s (2,508 irreducible k-points) on 4 vCPUs (AMD EPYC), summing to 46 s.", "BoltzTraP2, band interpolation and Boltzmann transport (14 atoms, 7 bands, 6,960 irreducible k-points): 3.9 min on 32 vCPUs (AMD EPYC).", "Together these used 6.2 vCPU-hours."]}}